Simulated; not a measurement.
{"formula": "CuFeAsO6", "space_group": "C2/c", "property": "magnetic ground state among collinear orders", "method": {"name": "r²SCAN+U (U = 3 eV on Cu and 2.5 eV on Fe)", "program": "dft", "known_error": "On oxides and halides with a U in our tests, it told rightly whether a magnet has a net moment or is an antiferromagnet in 158 of 184, missed measured ordered moments by 0.3 μB on average, and gave an order to 10 of 11 that really have none. Its competing phases and elements may have used any of our builds. Put on one zero, their energies agreed within 0.13 meV per atom in nine of ten, but about one magnetic run in fifty ended in another state."}, "notes": ["The moments are spins alone, and a site's is that within a sphere whose radius is about 0.4 of its atom's shortest bond.", "A label such as O2 counts that element's sites, in the structure's order.", "In our tests on ten oxides and oxychlorides of divalent Cu, the gap in r²SCAN with a U missed measured ones by 0.4 eV on average, and was from 1.0 too narrow to 0.4 too wide.", "Where Cu is beyond divalent, the gap and the moments can be false: r²SCAN with a U gave both to LaCuO₃, whose films are paramagnetic metals (Wang et al., arXiv:2504.07369, 2025).", "With a U, an order of the d orbitals can distort a crystal far more than it really does."], "caution": "Some of these results are doubtful; see the notes after them.", "values": {"magnetic_order": "antiferromagnetic", "kind_of_order_is_decided_in_this_method": false, "net_moment_μB_per_formula_unit": 0.0, "site_moments_μB": {"Cu": [0.74, -0.74], "Fe": [2.55, -2.55], "O2": [0.04, -0.04], "O3": [0.03, -0.03]}, "list_of_orders": [{"order": "spins opposed in all of the Cu–Fe pairs at 3.46 Å, none at 3.59 Å and all at 3.64 Å", "energy_meV_per_magnetic_atom": -11.6}, {"order": "Cu opposed to Fe (spins opposed in all of the Cu–Fe pairs at 3.46 Å, all at 3.59 Å and all at 3.64 Å)", "energy_meV_per_magnetic_atom": -10.9}, {"order": "spins opposed in half of the Cu–Fe pairs at 3.46 Å, all at 3.59 Å and half at 3.64 Å", "energy_meV_per_magnetic_atom": -9.6}, {"order": "spins opposed in half of the Cu–Fe pairs at 3.46 Å, half at 3.59 Å and half at 3.64 Å", "energy_meV_per_magnetic_atom": -8.9}, {"order": "the ground state's order (spins opposed in half of the Cu–Fe pairs at 3.46 Å, none at 3.59 Å and half at 3.64 Å)", "energy_meV_per_magnetic_atom": -7.9}, {"order": "parallel spins", "energy_meV_per_magnetic_atom": 0}]}, "structure": {"cell": {"a": 4.913, "b": 8.123, "c": 8.956, "beta": 96.36}, "sites": [["Cu", "4a", 0, 0, 0], ["Fe", "4e", 0, 0.3332, 0.25], ["As", "4e", 0, 0.668, 0.25], ["O", "8f", 0.1106, 0.4998, 0.1377], ["O", "8f", 0.1585, 0.1802, 0.6358], ["O", "8f", 0.1676, 0.1779, 0.1366]], "relaxed_in": "r²SCAN+U (U = 3 eV on Cu and 2.5 eV on Fe)", "starting_structure": "a calculated one from the Alexandria database"}, "ground_state": {"method": "r²SCAN+U", "program": "dft", "energy_above_hull_meV_per_atom": 140}, "notes_on_the_results": {"notes": ["By their coarse meshes of k-points, the list's energies can be several meV off.", "The crystal's relaxation began in space group P-31c with 18 atoms in the primitive cell, and didn't keep that symmetry.", "The magnetic order is undecided, since the lowest states are too close to rank with confidence. One of them has a net moment of 2.0 μB per formula unit, and the values are for another. Spins are parallel out to 3.42 Å, and opposed in all of the Cu–Fe pairs at 3.51 Å and in none at 3.76 Å. The spins form alternating (1 0 −2) layers, 1.7 Å apart.", "This is the lowest state found from 34 collinear starts. The list's distances and energies, per Cu or Fe atom, are from rougher runs with fewer k-points, on one structure from earlier in the search, far from the final one. With the two compared states relaxed and with the full k-points, this state lies 18.0 meV per Cu or Fe atom below parallel spins. The order that is lowest in the list ends 13.4 meV per Cu or Fe atom above this one. The list leaves out further states, from −7.9 up.", "This order ends lower than in the list, after a relaxation that strains the crystal by up to 5.4% and shifts atoms by up to 0.11 Å.", "The electrons with a U may settle in several states, and this is the lowest that a search found in this cell. The orbitals with a U have less symmetry than the starting structure, and the atoms were free to follow. A run that starts from free atoms' orbitals, with high parallel spins, ends instead in a metal. That lies 30 meV per atom above the lowest state that a search of the orbitals finds, with both on a starting guess that a learned potential had relaxed and DFT hadn't."]}}